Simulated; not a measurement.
{"formula": "BaB4O7", "space_group": "Pmn2_1", "property": "Bader charges", "method": {"name": "r²SCAN, with Bader's analysis of the density", "program": "our DFT code", "known_error": "In our tests on over 100 crystals, our DFT code's and VASP's mean charges of an element differed by 0.01 e in the median, and by about 0.3 e at most, in perchlorates, where our DFT code's match a calculation with all the electrons."}, "notes": ["A Bader charge is not an oxidation state: in a salt it's usually smaller, and in an alloy it also counts how the atoms share the space.", "Our own script averages the atoms' charges, and gives any maximum of the density on a bond between two like atoms of a non-metal or metalloid to those atoms.", "The remaining notes are on the crystal's structure and ground state.", "The gap in r²SCAN is typically 20 to 30% too narrow, by our tests."], "values": {"mean_charges_e": {"Ba": 1.66, "B": 2.44, "O": -1.63}, "mean_basin_volumes_Å3": {"Ba": 20.8, "B": 1.2, "O": 11.6}}, "structure": {"cell": {"a": 10.951, "b": 4.52, "c": 4.301}, "sites": [["Ba", "2a", 0, 0.2199, 0], ["B", "4b", 0.1232, 0.6752, 0.4689], ["B", "4b", 0.2481, 0.8219, -0.0026], ["O", "2a", 0, 0.7529, 0.5701], ["O", "4b", 0.1377, 0.7347, 0.1404], ["O", "4b", 0.1482, 0.3656, 0.5344], ["O", "4b", 0.2174, 0.8766, 0.6441]], "relaxed_in": "r²SCAN", "starting_structure": "a calculated one from the Alexandria database"}, "ground_state": {"method": "r²SCAN", "program": "our DFT code", "energy_above_hull_meV_per_atom": 0, "magnetic_order": "none"}, "run_times": {"this_property": ["Our DFT code, r²SCAN single point with Bader charges (24 atoms, 192 k-points): 59 s on 4 vCPUs (AMD EPYC)."]}}